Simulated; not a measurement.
{"formula": "Cs2Hg6S7", "space_group": "P4_2nm", "property": "the gap in a hybrid made for molecules, with unscreened exchange at long range", "method": {"name": "a long-range corrected hybrid, starting from the crystal as relaxed in r²SCAN+rVV10", "program": "dft", "settings": {"hybrid": "CAM-B3LYP"}, "run_in": "CAM-B3LYP", "as_run": ["The DFT code calculated the crystal as relaxed in r²SCAN+rVV10, with no atom moved, in CAM-B3LYP, which has 19% exact exchange at short range and 65% at long range, with parameters fitted to molecules."], "in_general": "CAM-B3LYP (Yanai et al., 2004) and LC-ωPBE (Vydrov and Scuseria, 2006) lack a crystal's screening. Spin–orbit coupling and zero-point motion are left out. Allowing for those, in our tests CAM-B3LYP's gaps were 1 to 3 eV too wide in semiconductors and main-group oxides, and LC-ωPBE's 4 to 5, reaching 5 and 7 with partly filled d shells. CAM-B3LYP was within about 1 eV in alkali halides and alkaline-earth fluorides. The DFT code gives the levels and the moments. Our own scripts find the band edges, taking levels between the k-mesh's points from a like hybrid of shorter range."}, "notes": ["The DFT code calculated the crystal as relaxed in r²SCAN+rVV10, with no atom moved, in CAM-B3LYP, which has 19% exact exchange at short range and 65% at long range, with parameters fitted to molecules."], "values": {"band_gap_by_CAM-B3LYP_in_eV": 4.01}, "structure": {"cell": {"a": 14.006, "c": 4.173}, "sites": [["Cs", "4c", 0.1694, 0.1694, 0], ["Hg", "4c", 0.4014, 0.4014, 0.1083], ["Hg", "8d", 0.0749, 0.652, 0.0085], ["S", "2a", 0, 0, 0.284], ["S", "4c", 0.3163, 0.3163, 0.5061], ["S", "8d", 0.0205, 0.3062, 0.5077]], "relaxed_in": "r²SCAN+rVV10", "starting_structure": "a measured one from the Crystallography Open Database"}, "notes_on_the_results": {"notes": ["Band gap (CAM-B3LYP): 4.01 eV, direct, at Γ. r²SCAN+rVV10's own gap is 0.97 eV, and direct."]}, "run_times": {"this_calculation": ["CAM-B3LYP single point (30 atoms, 12 k-points): 2.8 min on 32 vCPUs (Intel Xeon).", "The DFT code, double-range-separated hybrid single point with band energies (30 atoms, 12 k-points, bands at 1 k-point): 4.0 min on 32 vCPUs (AMD EPYC).", "Together these used 3.6 vCPU-hours."]}}